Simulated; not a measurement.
{"formula": "Y3Co6Al2", "space_group": "Im-3m", "property": "magnetocrystalline anisotropy and orbital moments", "method": {"name": "r²SCAN with spin–orbit coupling, by second variation with a local stand-in for r²SCAN's exchange–correlation kernel in the spins' response", "program": "dft", "known_error": "We haven't tested its orbital moments against measurements."}, "notes": ["Orbital moments are means over a site's atoms, within atomic spheres, in second variation, and positive where parallel to the atom's spin.", "The finest k-mesh has 125 points, with 193 empty bands and a smearing of 0.1 eV.", "The remaining notes are on the crystal's structure and ground state.", "r²SCAN puts the magnetic metals Cr, Fe and Co too low in energy beside many of their compounds, so one that has been made can seem unstable, most of all where that element is among its competing phases.", "r²SCAN can give a metal moments that are too large, or that the real one lacks, and can choose the wrong order."], "structure": {"cell": {"a": 8.911}, "sites": [["Y", "12e", 0.2885, 0, 0], ["Co", "24h", 0, 0.3374, 0.3374], ["Al", "8c", 0.25, 0.25, 0.25]], "relaxed_in": "r²SCAN", "starting_structure": "a guess, made by putting other elements into another crystal's structure, and relaxing or resizing it with learned potentials"}, "values": {"anisotropy_constant_MJ_per_m3": null, "spin_magnetisation_T": 0.44, "orbital_moments_μB": {"spins along a": {"Y": -0.005, "Co": 0.066}}}, "ground_state": {"method": "r²SCAN", "program": "dft", "energy_above_hull_meV_per_atom": 26, "magnetic_order": "ferromagnetic"}, "notes_on_the_results": {"notes": ["Spin–orbit coupling is added to the collinear state by second variation. In r²SCAN the spin moments within atomic spheres are Y −0.13, Co 1.40, Al −0.07 μB.", "The crystal and its order are cubic, so to second order in the coupling no direction is favoured. The fourth-order constant that is left isn't calculated. In a metal it is usually some hundredths of a MJ/m³, but can be much more where an atom has a large orbital moment."]}, "run_times": {"this_property": ["r²SCAN single point with force-theorem magnetic anisotropy (22 atoms, 5×5×5 k-mesh, spin-polarised): 53 s on 16 vCPUs (Intel Xeon)."]}}